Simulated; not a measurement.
{"molecule": "NbO(OMe)3", "what": "How trimethoxooxoniobium ionises, takes up an electron and breaks into ions, in the gas", "formula": "C3H9NbO4", "ligands": {"OMe": "methoxo"}, "about": "Each species is calculated as one molecule in vacuum, in its lowest form found. Molecules are chosen to fill series, and some have never been made.", "series": ["The ions of MO(OMe)3, in the gas", "The ions of Nb(O)X3, in the gas", "The ions of NbO(OMe)ₙ, in the gas", "Ions by the loss of O from MO(OMe)3, in the gas", "Ions by the loss of O from Nb(O)X3, in the gas", "Ions by the loss of O from NbO(OMe)ₙ, in the gas", "Ions by the loss of OMe from MO(OMe)3, in the gas", "Ions by the loss of X from Nb(O)X3, in the gas", "Ions by the loss of OMe from NbO(OMe)ₙ, in the gas"], "method": {"program": "PySCF 2.15.1, with density fitting. Our own code converges most of its orbitals, by direct minimisation, moves the atoms, and does some of its sums in a faster order.", "structures": "Relaxed in ωB97X-D3(BJ) and def2-TZVP (def2-SVP on C and H past 12 atoms), with core potentials beyond Kr, and with diffuse s and p functions for an anion. Differences of its forces gave the harmonic vibrations. Hirshfeld's charges and spins rest on spherical, spin-restricted Hartree–Fock atoms in their ground configurations, with fractional fillings.", "search": "A neutral's shapes, conformers and spins were searched with the learned potential OrbMol-v2, and then with DFT. Each ion was relaxed in its likely spins, first in def2-SVP, from the neutral's structure, from forms that the potential proposed and, with up to 8 atoms, from stretched and bent ones. It's the lowest form that any start reached, even if its bonds changed. Other isomers weren't searched for, and may lie lower.", "energies": "Differences of single points on those structures, with all electrons and scalar relativity (X2C), in x2c-TZVPPall with diffuse s, p and d functions (on H, x2c-TZVPall with a diffuse s). Each electronic state is the lowest found in ωB97X-D3(BJ), and the other methods start from it. Open shells are unrestricted, and so is a singlet where that was found to lower it. The main method is ωB97M-V, whose VV10 term is added after convergence, and B2GP-PLYP is a double hybrid. Each species has the spin that is lowest in ωB97M-V, unless all three other functionals put another lower. PBE0, and r²SCAN more so, tend to spread a hole or an extra electron too widely, which makes such ions too stable. An anion counts only if it holds its electron, in ωB97M-V and at its own structure, since the energy of one that doesn't depends on the basis.", "shared_terms": "Every method's value includes the same spin–orbit shift, from two-component X2C with Boettger's screening, in a split-valence basis, with 30% exact and 70% non-collinear Slater exchange, whose spin part is scaled where a transition metal's spin would otherwise change. In tests that scaling itself lowered a state by up to 0.14 eV (2% of an ionisation energy), and which states had it isn't recorded. The shift can also miss much of a degenerate level's lowering, which matters most in small radicals of heavy metals. Adiabatic values and thresholds are for 0 K, with the same unscaled zero-point energies. Vertical ones have none. An affinity is positive where the anion lies below the neutral.", "neutrals_whose_search_was_refined_in_PBE0-D3(BJ)_in_dft": ["NbO(OMe)3", "NbO(OMe)2", "OCH3"]}, "checks_against_measurements": ["On 24 measured vertical ionisation energies of transition metals' compounds (d⁰ and d¹⁰ halides and oxides, metallocenes and two carbonyls), ωB97M-V is off by a mean of 0.22 eV (2.3%), which passes the limit of 5% that was set beforehand, as do its trends. It had no case like this one, so this counts as unchecked.", "On 23 measured adiabatic ionisation energies of transition metals' compounds (small oxides, carbonyls, Cp compounds and three monofluorides), ωB97M-V is off by a mean of 0.22 eV (2.9%), which passes the limit of 5% that was set beforehand, as do its trends. It had no case like this one, so this counts as unchecked.", "On 36 measured adiabatic electron affinities of transition metals' compounds (mostly oxides and carbonyls, with only two halides), ωB97M-V is off by a mean of 0.20 eV (9.8%), which passes the limit of 12% that was set beforehand, as do its trends. It had no case like this one, so this counts as unchecked.", "On 14 measured vertical detachment energies (two thirds of them of metal halides' closed-shell anions), ωB97M-V is off by a mean of 0.13 eV (2.7%), but that is too few to judge. It gave no value for 1 more. Its mean signed error is -2.0%, and its largest is 0.22 eV. Its differences between related molecules are 17% off, and 5 of the 5 that are clearly not zero have the right sign. The other methods' mean errors are PBE0-D3(BJ) 11.1% on 14, r²SCAN-D4 15.0% on 14, B2GP-PLYP-D3(BJ) 5.4% on 14, CCSD(T) 1.2% on 14.", "On 16 measured thresholds of dissociative ionisation (of halomethanes, three hydrides and three carbonyls), ωB97M-V is off by a mean of 0.25 eV (2.1%), which passes the limit of 3% that was set beforehand, as do its trends. It had no case like this one, so this counts as unchecked.", "Vertical affinities and the other thresholds have no check of their own."], "check_of_the_search": "120 of these molecules, of up to 25 atoms, were drawn at random and calculated again from other starts, with twice the search. Of 63 main-group ones, 59 kept their ionisation energies and adiabatic affinity within 0.05 eV (about 0.5% of an ionisation energy), and in 1 a value changed by over 0.2 eV or only one search found the ion. Of 57 with a transition metal, 54 kept their ionisation energies and adiabatic affinity within 0.05 eV (about 0.5% of an ionisation energy), and in none a value changed by over 0.2 eV or only one search found the ion.", "check_in_a_second_code": "Psi4 1.11 repeated ωB97M-V's single points for 56 small molecules drawn at random, from its own first guess and with no search for the electronic state. Of 99 adiabatic ionisation energies and affinities, 88 agree within 0.02 eV (about 0.2% of an ionisation energy, or 1% of an affinity), and 9 differ by over 0.1 eV. In 8 of those Psi4's total energies are the higher, as they would be if it stopped in a higher state. The median difference is 0.3 meV. ", "doubts": ["Some of these results are doubtful; see the notes after them."], "ionisation": {"vertical_ionisation_energy": {"eV": {"ωB97M-V": 10.29, "PBE0-D3(BJ)": 9.73, "r²SCAN-D4": 9.32, "B2GP-PLYP-D3(BJ)": 10.17}, "agreement": "They agree on its sign, and span 0.97 eV (9% of ωB97M-V's).", "of_which_eV": {"spin–orbit": 0.0}}, "adiabatic_ionisation_energy": {"eV": {"ωB97M-V": 9.5, "PBE0-D3(BJ)": 9.33, "r²SCAN-D4": 9.26, "B2GP-PLYP-D3(BJ)": 9.62}, "agreement": "They agree on its sign, and span 0.36 eV (4% of ωB97M-V's).", "of_which_eV": {"zero-point": -0.02, "spin–orbit": 0.0}}, "the_ion's_relaxation_from_the_neutral's_structure_in_ωB97M-V_eV": -0.78, "the_orbital_that_is_emptied_in_ωB97M-V": {"percent_on": {"O 2p": 78, "H 1s": 14, "C 2p": 6}, "rms_radius_Å": 2.4, "without_that_electron_it_is_a": "doublet"}}, "attachment": {"adiabatic_electron_affinity": {"eV": {"ωB97M-V": 0.07, "PBE0-D3(BJ)": 0.04, "r²SCAN-D4": 0.05, "B2GP-PLYP-D3(BJ)": -0.14}, "agreement": "They disagree on its sign, and span 0.21 eV (300% of ωB97M-V's).", "of_which_eV": {"zero-point": 0.09, "spin–orbit": 0.0}}, "anion's_vertical_detachment_energy": {"eV": {"ωB97M-V": 1.22, "PBE0-D3(BJ)": 1.14, "r²SCAN-D4": 1.01, "B2GP-PLYP-D3(BJ)": 0.9}, "agreement": "They agree on its sign, and span 0.32 eV (26% of ωB97M-V's).", "of_which_eV": {"spin–orbit": 0.0}}, "the_extra_electron's_orbital_in_the_relaxed_anion_in_ωB97M-V": {"percent_on": {"Nb 4d": 62, "O 2p": 17, "Nb 5s": 16}, "rms_radius_Å": 1.7, "without_that_electron_it_is_a": "singlet"}, "notes": ["At the neutral's structure, NbO(OMe)3⁻ isn't bound in these calculations, so no vertical affinity is given."]}, "breaking": {"a_threshold_is": "The least energy that an electron has to bring, for two parts at rest in their lowest forms. An ion can appear later than that, since no barrier or rate of breaking is calculated, and attachment happens only at the molecule's resonances, which aren't calculated either. A negative threshold means that the step gives out energy. To break a bond into neutrals or an ion pair, an electron usually has to excite the molecule first, which can take several eV more than the energy given. Only the breaks that are listed were calculated, and another, such as one within a ligand or the loss of H2 or HX, may need less.", "breaks": [{"parts": [{"species": "Nb(OMe)3", "name": "trimethoxoniobium", "spins": {"Nb(OMe)3": "singlet", "Nb(OMe)3⁺": "doublet", "Nb(OMe)3⁻": "doublet"}, "in_ωB97M-V_eV": {"adiabatic ionisation energy": 5.8, "adiabatic electron affinity": 0.01}}, {"species": "O", "name": "oxygen atom", "spins": {"O": "triplet", "O⁺": "quartet", "O⁻": "doublet"}, "in_ωB97M-V_eV": {"adiabatic ionisation energy": 13.79, "adiabatic electron affinity": 1.47}}], "thresholds": [{"bond dissociation energy at 0 K": "NbO(OMe)3 → Nb(OMe)3 + O", "eV": {"ωB97M-V": 7.5, "PBE0-D3(BJ)": 7.64, "r²SCAN-D4": 8.02, "B2GP-PLYP-D3(BJ)": 7.83}, "agreement": "They agree on its sign, and span 0.52 eV (7% of ωB97M-V's).", "of_which_eV": {"zero-point": -0.11, "spin–orbit": 0.0}}, {"dissociative ionisation": "e⁻ + NbO(OMe)3 → Nb(OMe)3⁺ + O + 2 e⁻", "eV": {"ωB97M-V": 13.3, "PBE0-D3(BJ)": 13.2, "r²SCAN-D4": 13.43, "B2GP-PLYP-D3(BJ)": 13.43}, "agreement": "They agree on its sign, and span 0.23 eV (2% of ωB97M-V's).", "of_which_eV": {"zero-point": -0.07, "spin–orbit": 0.0}, "dissociation_energy_of_NbO(OMe)3⁺_into_these_in_ωB97M-V_eV": 3.8}, {"dissociative ionisation": "e⁻ + NbO(OMe)3 → Nb(OMe)3 + O⁺ + 2 e⁻", "eV": {"ωB97M-V": 21.29, "PBE0-D3(BJ)": 21.47, "r²SCAN-D4": 21.71, "B2GP-PLYP-D3(BJ)": 21.48}, "agreement": "They agree on its sign, and span 0.42 eV (2% of ωB97M-V's).", "of_which_eV": {"zero-point": -0.11, "spin–orbit": 0.0}, "dissociation_energy_of_NbO(OMe)3⁺_into_these_in_ωB97M-V_eV": 11.79}, {"dissociative attachment": "e⁻ + NbO(OMe)3 → Nb(OMe)3⁻ + O", "eV": {"ωB97M-V": 7.49, "PBE0-D3(BJ)": 7.51, "r²SCAN-D4": 7.81, "B2GP-PLYP-D3(BJ)": 7.99}, "agreement": "They agree on its sign, and span 0.50 eV (7% of ωB97M-V's).", "of_which_eV": {"zero-point": -0.17, "spin–orbit": 0.0}, "dissociation_energy_of_NbO(OMe)3⁻_into_these_in_ωB97M-V_eV": 7.57}, {"dissociative attachment": "e⁻ + NbO(OMe)3 → Nb(OMe)3 + O⁻", "eV": {"ωB97M-V": 6.03, "PBE0-D3(BJ)": 6.28, "r²SCAN-D4": 6.53, "B2GP-PLYP-D3(BJ)": 6.46}, "agreement": "They agree on its sign, and span 0.50 eV (8% of ωB97M-V's).", "of_which_eV": {"zero-point": -0.11, "spin–orbit": 0.0}, "dissociation_energy_of_NbO(OMe)3⁻_into_these_in_ωB97M-V_eV": 6.11}, {"ion pair": "e⁻ + NbO(OMe)3 → Nb(OMe)3⁺ + O⁻ + e⁻", "eV": {"ωB97M-V": 11.83, "PBE0-D3(BJ)": 11.83, "r²SCAN-D4": 11.94, "B2GP-PLYP-D3(BJ)": 12.05}, "agreement": "They agree on its sign, and span 0.22 eV (2% of ωB97M-V's).", "of_which_eV": {"zero-point": -0.07, "spin–orbit": 0.0}}]}, {"parts": [{"species": "NbO(OMe)2", "name": "dimethoxooxoniobium", "spins": {"NbO(OMe)2": "doublet", "NbO(OMe)2⁺": "singlet", "NbO(OMe)2⁻": "singlet"}, "in_ωB97M-V_eV": {"adiabatic ionisation energy": 7.16, "adiabatic electron affinity": 0.88}}, {"species": "OCH3", "name": "methoxy radical", "spins": {"OCH3": "doublet", "OCH3⁺": "singlet", "OCH3⁻": "singlet"}, "in_ωB97M-V_eV": {"adiabatic ionisation energy, to OCH3⁺ (rearranged)": 7.17, "adiabatic electron affinity": 1.46}, "notes": ["OCH3⁺ has 1 stretched or broken C–H bond (1.89 Å) and 1 new O–H contact at a bonding distance (0.98 Å).", "In the search's def2-SVP, the lowest form with the neutral's bonds is a triplet 3.5 eV higher, which may not be a minimum."]}], "thresholds": [{"bond dissociation energy at 0 K": "NbO(OMe)3 → NbO(OMe)2 + OCH3", "eV": {"ωB97M-V": 4.53, "PBE0-D3(BJ)": 4.44, "r²SCAN-D4": 4.48, "B2GP-PLYP-D3(BJ)": 4.69}, "agreement": "They agree on its sign, and span 0.25 eV (6% of ωB97M-V's).", "of_which_eV": {"zero-point": -0.16, "spin–orbit": 0.0}}, {"dissociative ionisation": "e⁻ + NbO(OMe)3 → NbO(OMe)2⁺ + OCH3 + 2 e⁻", "eV": {"ωB97M-V": 11.68, "PBE0-D3(BJ)": 11.53, "r²SCAN-D4": 11.48, "B2GP-PLYP-D3(BJ)": 11.66}, "agreement": "They agree on its sign, and span 0.20 eV (2% of ωB97M-V's).", "of_which_eV": {"zero-point": -0.12, "spin–orbit": 0.0}, "dissociation_energy_of_NbO(OMe)3⁺_into_these_in_ωB97M-V_eV": 2.19}, {"dissociative ionisation": "e⁻ + NbO(OMe)3 → NbO(OMe)2 + OCH3⁺ (rearranged) + 2 e⁻", "eV": {"ωB97M-V": 11.7, "PBE0-D3(BJ)": 11.8, "r²SCAN-D4": 11.92, "B2GP-PLYP-D3(BJ)": 11.87}, "agreement": "They agree on its sign, and span 0.22 eV (2% of ωB97M-V's).", "of_which_eV": {"zero-point": -0.05, "spin–orbit": 0.0}, "dissociation_energy_of_NbO(OMe)3⁺_into_these_in_ωB97M-V_eV": 2.21}, {"dissociative attachment": "e⁻ + NbO(OMe)3 → NbO(OMe)2⁻ + OCH3", "eV": {"ωB97M-V": 3.65, "PBE0-D3(BJ)": 3.71, "r²SCAN-D4": 3.79, "B2GP-PLYP-D3(BJ)": 3.87}, "agreement": "They agree on its sign, and span 0.22 eV (6% of ωB97M-V's).", "of_which_eV": {"zero-point": -0.21, "spin–orbit": 0.0}, "dissociation_energy_of_NbO(OMe)3⁻_into_these_in_ωB97M-V_eV": 3.72}, {"dissociative attachment": "e⁻ + NbO(OMe)3 → NbO(OMe)2 + OCH3⁻", "eV": {"ωB97M-V": 3.06, "PBE0-D3(BJ)": 3.06, "r²SCAN-D4": 3.09, "B2GP-PLYP-D3(BJ)": 3.19}, "agreement": "They agree on its sign, and span 0.13 eV (4% of ωB97M-V's).", "of_which_eV": {"zero-point": -0.19, "spin–orbit": 0.0}, "dissociation_energy_of_NbO(OMe)3⁻_into_these_in_ωB97M-V_eV": 3.14}, {"ion pair": "e⁻ + NbO(OMe)3 → NbO(OMe)2⁺ + OCH3⁻ + e⁻", "eV": {"ωB97M-V": 10.22, "PBE0-D3(BJ)": 10.15, "r²SCAN-D4": 10.09, "B2GP-PLYP-D3(BJ)": 10.16}, "agreement": "They agree on its sign, and span 0.13 eV (1% of ωB97M-V's).", "of_which_eV": {"zero-point": -0.15, "spin–orbit": 0.0}}]}], "notes": ["In ωB97M-V the lowest dissociative ionisation here is e⁻ + NbO(OMe)3 → NbO(OMe)2⁺ + OCH3 + 2 e⁻, at 11.68 eV. It's the lowest in the other methods too.", "In ωB97M-V the lowest dissociative attachment here is e⁻ + NbO(OMe)3 → NbO(OMe)2 + OCH3⁻, at 3.06 eV. It's the lowest in the other methods too."]}, "structures": [{"species": "NbO(OMe)3", "spin": "singlet", "in_ωB97X-D3(BJ)": {"parts": [{"part": "Nb", "count": 1, "Hirshfeld_charge_e": 0.98}, {"part": "O", "count": 1, "distances_Å": {"Nb–O": 1.7}, "Hirshfeld_charge_e": -0.43}, {"part": "OMe", "count": 3, "distances_Å": {"Nb–O": 1.892}, "Hirshfeld_charge_e": -0.18}], "angles_degrees": {"O–Nb–O": [108, 111]}, "zero_point_energy_eV": 3.513, "atoms_Å": "Nb 0.000 0.000 0.000; O 0.911 -0.577 -1.314; C 2.583 0.371 1.670; O 1.199 0.411 1.405; H 3.143 -0.016 0.801; H 2.777 -0.281 2.538; H 2.947 1.385 1.905; C -1.078 2.331 -1.730; O -0.931 1.546 -0.567; H -2.138 2.352 -2.033; H -0.477 1.924 -2.562; H -0.751 3.364 -1.526; C -1.571 -2.671 0.158; O -1.209 -1.358 0.522; H -1.416 -3.351 1.012; H -0.967 -3.027 -0.695; H -2.637 -2.699 -0.124"}}, {"species": "NbO(OMe)3⁺", "spin": "doublet", "⟨S²⟩_in_ωB97M-V": 0.76, "starts_relaxed": {"by the learned potential": 32, "by DFT": 3}, "in_ωB97X-D3(BJ)": {"parts": [{"part": "Nb", "count": 1, "Hirshfeld_charge_e": 1.14, "Hirshfeld_spin": 0.0}, {"part": "O", "count": 1, "distances_Å": {"Nb–O": 1.904}, "Hirshfeld_charge_e": -0.17, "Hirshfeld_spin": 0.91}, {"part": "OMe", "count": 2, "distances_Å": {"Nb–O": 1.809}, "Hirshfeld_charge_e": 0.0, "Hirshfeld_spin": 0.01}, {"part": "OMe", "count": 1, "distances_Å": {"Nb–O": 1.809}, "Hirshfeld_charge_e": 0.03, "Hirshfeld_spin": 0.08}], "angles_degrees": {"O–Nb–O": [103, 109, 110, 113]}, "zero_point_energy_eV": 3.495, "atoms_Å": "Nb 0.000 0.000 0.000; O 1.733 -0.540 -0.574; C 0.149 1.093 3.044; O 0.113 0.594 1.705; H -0.531 0.491 3.662; H -0.168 2.145 3.037; H 1.179 1.006 3.416; C -1.095 2.377 -1.906; O -0.580 1.326 -1.085; H -2.040 2.042 -2.355; H -0.357 2.594 -2.690; H -1.260 3.264 -1.280; C -1.936 -2.574 -0.187; O -0.969 -1.520 -0.157; H -1.427 -3.480 -0.545; H -2.744 -2.294 -0.877; H -2.323 -2.731 0.828"}}, {"species": "NbO(OMe)3⁻", "spin": "doublet", "⟨S²⟩_in_ωB97M-V": 0.75, "starts_relaxed": {"by the learned potential": 32, "by DFT": 3}, "in_ωB97X-D3(BJ)": {"parts": [{"part": "Nb", "count": 1, "Hirshfeld_charge_e": 0.72, "Hirshfeld_spin": 0.78}, {"part": "O", "count": 1, "distances_Å": {"Nb–O": 1.745}, "Hirshfeld_charge_e": -0.55, "Hirshfeld_spin": 0.03}, {"part": "OMe", "count": 2, "distances_Å": {"Nb–O": 1.986}, "Hirshfeld_charge_e": -0.39, "Hirshfeld_spin": 0.07}, {"part": "OMe", "count": 1, "distances_Å": {"Nb–O": 1.999}, "Hirshfeld_charge_e": -0.38, "Hirshfeld_spin": 0.06}], "angles_degrees": {"O–Nb–O": [96, 102, 133, 134]}, "zero_point_energy_eV": 3.42, "atoms_Å": "Nb 0.000 0.000 0.000; O 0.771 -1.013 -1.194; C 2.731 0.064 1.353; O 1.560 0.720 0.996; H 3.172 -0.490 0.499; H 2.564 -0.673 2.168; H 3.490 0.789 1.717; C -1.350 2.565 -1.162; O -0.992 1.733 -0.115; H -2.454 2.653 -1.252; H -0.973 2.205 -2.145; H -0.952 3.592 -1.020; C -1.647 -2.483 0.637; O -1.574 -1.103 0.503; H -1.129 -2.841 1.553; H -1.184 -3.009 -0.224; H -2.705 -2.814 0.708"}}], "notes_on_the_results": {"doubts": ["In the reference determinant of B2GP-PLYP-D3(BJ), Nb(OMe)3⁻ is a mixture of spins (⟨S²⟩ is 1.38, against 0.75 for a pure doublet), which makes B2GP-PLYP-D3(BJ) less sure."]}, "run_times": ["ωB97X-D3(BJ) relaxations of a neutral species, with its vibrations, and its single points in four functionals and with spin–orbit coupling, and its ions at that structure, its Hartree–Fock orbitals and its dipole in small fields, in PySCF, 3 runs (12 to 17 atoms): 1,002 to 1,734 s each on 8 vCPUs (AMD EPYC).", "search over the ions' shapes, conformers and spins, with the learned potential OrbMol-v2, 4 runs (5 to 17 atoms): 34 to 129 s each on 4 vCPUs (AMD EPYC).", "ωB97X-D3(BJ) relaxations of a cation, with its vibrations, and its single points in four functionals and with spin–orbit coupling, in PySCF, 3 runs (12 to 17 atoms): 700 to 1,882 s each on 8 vCPUs (AMD EPYC, Intel Xeon).", "ωB97X-D3(BJ) relaxations of an anion, with its vibrations, and its single points in four functionals and with spin–orbit coupling, in PySCF, 3 runs (12 to 17 atoms): 1,442 to 2,853 s each on 8 vCPUs (AMD EPYC).", "search over shapes, conformers and spins, with the learned potential OrbMol-v2 (16 atoms): 66 s on 4 vCPUs (AMD EPYC).", "ωB97X-D3(BJ) relaxations of a neutral species, with its vibrations, and its single points in four functionals and with spin–orbit coupling, and its ions at that structure, its Hartree–Fock orbitals and its dipole in small fields, in PySCF, 2 runs (1 to 5 atoms): 36 to 64 s each on 4 vCPUs (AMD EPYC).", "ωB97X-D3(BJ) relaxations of a cation, with its vibrations, and its single points in four functionals and with spin–orbit coupling, in PySCF, 2 runs (1 to 5 atoms): 7 to 71 s each on 4 vCPUs (AMD EPYC).", "ωB97X-D3(BJ) relaxations of an anion, with its vibrations, and its single points in four functionals and with spin–orbit coupling, in PySCF, 2 runs (1 to 5 atoms): 10 to 70 s each on 4 vCPUs (AMD EPYC)."]}